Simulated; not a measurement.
{"formula": "C16H8F4I2N2O2", "space_group": "P-1", "property": "band gap", "method": {"name": "HSE06, without phonons or spin–orbit coupling, but for the values that name the coupling", "program": "dft", "known_error": ""}, "notes": ["The change that spin–orbit coupling makes to the gap is from HSE06 made self-consistent with it.", "Coordinates of k are in the reciprocal axes of the conventional cell."], "values": {"band_gap_eV": 2.53, "gap_type": "direct", "valence_top_at": "zone-boundary point k = (0.5, 0, 0)", "conduction_bottom_at": "zone-boundary point k = (0.5, 0, 0)", "least_direct_gap_eV": 2.53, "band_gap_with_spin_orbit_eV": 2.53, "least_direct_gap_with_spin_orbit_eV": 2.53}, "structure": {"cell": {"a": 4.183, "b": 7.942, "c": 13.452, "alpha": 101.51, "beta": 99.46, "gamma": 101.13}, "sites": [["C", "2i", 0.0566, 0.3116, 0.4933], ["C", "2i", 0.0783, 0.2662, 0.6612], ["C", "2i", 0.1951, 0.8734, 0.3749], ["C", "2i", 0.2207, 0.8251, 0.5446], ["C", "2i", 0.2424, 0.8767, 0.9235], ["C", "2i", 0.3245, 0.852, 0.0229], ["C", "2i", 0.3558, 0.9249, 0.48], ["C", "2i", 0.4225, 0.027, 0.9027], ["H", "2i", 0.1805, 0.3891, 0.447], ["H", "2i", 0.2105, 0.3116, 0.7412], ["H", "2i", 0.3257, 0.8524, 0.6268], ["H", "2i", 0.2786, 0.942, 0.3186], ["O", "2i", 0.4679, 0.4858, 0.629], ["N", "2i", 0.2054, 0.3571, 0.5957], ["I", "2i", 0.1186, 0.3085, 0.1936], ["F", "2i", 0.1611, 0.7113, 0.0493], ["F", "2i", 0.3573, 0.0576, 0.8077]], "relaxed_in": "r²SCAN+rVV10", "starting_structure": "a measured one from the Crystallography Open Database"}, "ground_state": {"method": "r²SCAN+rVV10", "program": "dft", "energy_above_hull_meV_per_atom": 438, "band_gap_eV": 1.89, "band_gap_with_spin_orbit_eV": 1.89, "magnetic_order": "none"}, "run_times": {"this_property": ["HSE06 single point with band energies (34 atoms, 30 k-points, bands at 5 k-points): 36 s on 32 vCPUs (Intel Xeon).", "HSE06 single point with band energies (34 atoms, 12 k-points, bands at 1 k-point): 14 s on 16 vCPUs (AMD EPYC).", "HSE06+SOC single point with band energies (34 atoms, 12 k-points, bands at 1 k-point): 86 s on 32 vCPUs (Intel Xeon).", "Together these used 69 vCPU-minutes."]}}